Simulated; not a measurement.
{"formula": "K2Tl(CO3)2", "space_group": "C2/m", "property": "Bader charges", "method": {"name": "r²SCAN, with Bader's analysis of the density", "program": "our DFT code", "known_error": "In our tests on over 100 crystals, our DFT code's and VASP's mean charges of an element differed by 0.01 e in the median, and by about 0.3 e at most, in perchlorates, where our DFT code's match a calculation with all the electrons."}, "notes": ["Sites are numbered by element in the order of the structure's list, and are given only where an element's atoms differ by 0.05 e or more.", "A Bader charge is not an oxidation state: in a salt it's usually smaller, and in an alloy it also counts how the atoms share the space.", "Our own script averages the atoms' charges, and gives any maximum of the density on a bond between two like atoms of a non-metal or metalloid to those atoms.", "Electrons between the atoms, as in an electride, count as an atom's unless the density has a maximum there.", "The values leave out spin–orbit coupling."], "values": {"mean_charges_e": {"K": 0.88, "Tl": 1.19, "C": 2.31, "O": -1.26}, "charges_of_unlike_sites_e": {"O1": -1.32, "O2": -1.23}, "mean_basin_volumes_Å3": {"K": 18.7, "Tl": 22.3, "C": 3.4, "O": 15.7}}, "structure": {"cell": {"a": 9.754, "b": 5.394, "c": 6.789, "beta": 115.93}, "sites": [["K", "4i", 0.1929, 0, 0.6721], ["Tl", "2a", 0, 0, 0], ["C", "4i", 0.4589, 0, 0.2382], ["O", "4i", 0.3152, 0, 0.1427], ["O", "8j", 0.0385, 0.2953, 0.2909]], "relaxed_in": "r²SCAN", "starting_structure": "a calculated one from the Alexandria database"}, "ground_state": {"method": "r²SCAN", "program": "our DFT code", "energy_above_hull_meV_per_atom": 54, "magnetic_order": "none"}, "notes_on_the_results": {"notes": ["The remaining notes are on the crystal's structure and ground state.", "The ground state's Fermi level lies about 0.7 eV below a gap of about 3.7 eV, with 1 hole between them for every 11 atoms."]}, "run_times": {"this_property": ["Our DFT code, r²SCAN single point with Bader charges (11 atoms, 567 k-points): 13 s on 16 vCPUs (Intel Xeon)."]}}